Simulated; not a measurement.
{"formula": "TiRh4Ir", "space_group": "Cmmm", "property": "plasma frequency and Fermi velocity", "method": {"name": "r²SCAN", "program": "The DFT code and BoltzTraP2 26.3.1", "known_error": "In our tests on 28 metals, its plasma frequencies missed the measured ones by 13% in the median and were mostly too high, most of all in the magnets Fe and FeSn, at 1.7 and 2.6 times the measured."}, "notes": ["BoltzTraP2 interpolated the bands from 2621 irreducible k-points. The sums over the Fermi surface are at 300 K, without spin–orbit coupling. The plasma frequency is Drude's, unscreened. All electrons are taken to have one mean free path λ, which isn't calculated. Correlations that make electrons heavier are left out."], "structure": {"cell": {"a": 3.814, "b": 11.508, "c": 3.819}, "sites": [["Ti", "2a", 0, 0, 0], ["Rh", "4i", 0, 0.3359, 0], ["Rh", "4j", 0, 0.166, 0.5], ["Ir", "2c", 0.5, 0, 0.5]], "relaxed_in": "r²SCAN", "starting_structure": "a calculated one from the Alexandria database"}, "values": {"plasma_frequency_eV": 5.24, "rms_fermi_velocity_1e5_m_per_s": 3.92, "resistivity_times_mean_free_path_1e-16_ohm_m2": 7.91, "lowest_plasma_frequency_eV": 4.26, "highest_plasma_frequency_eV": 5.86, "resistivity_times_mean_free_path_along_best_axis_1e-16_ohm_m2": 6.67, "resistivity_times_mean_free_path_along_worst_axis_1e-16_ohm_m2": 10.8}, "ground_state": {"method": "r²SCAN", "program": "dft", "energy_above_hull_meV_per_atom": 19, "magnetic_order": "none"}, "notes_on_the_results": {"notes": ["The plasma frequency is 5.86 eV along a, 5.47 along c and 4.26 along b, with a root mean square of 5.24. On their own k-mesh, these sums have 0.96 states per eV and atom at the Fermi level.", "The resistivity times λ is 6.67 × 10⁻¹⁶ Ω m² along a, 7.34 along c and 10.8 along b, with a harmonic mean of 7.91."]}, "run_times": {"this_property": ["r²SCAN single point with band energies, 5 runs (6 atoms, 540 k-points): from 19 s (bands at 156 k-points) to 25 s (bands at 320 k-points) on 4 vCPUs (AMD EPYC), summing to 1.8 min.", "r²SCAN single point with band energies, 3 runs (6 atoms, 540 k-points): from 13 s (bands at 1,017 k-points) to 15 s (bands at 1,310 k-points) on 16 vCPUs (AMD EPYC), summing to 42 s.", "BoltzTraP2, band interpolation and Boltzmann transport, 4 runs (6 atoms): from 4 s (9 bands, 156 irreducible k-points) to 35 s (10 bands, 2,621 irreducible k-points) on 4 vCPUs (AMD EPYC), summing to 54 s.", "Together these used 22 vCPU-minutes."]}}